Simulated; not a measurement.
{"material": "amorphous Ho₁O₀.₉₁N₀.₃₉ on Si", "family": "amorphous insulators on silicon, germanium and other cubic channels", "design": {"channel": "Si", "host": "Ho", "guest": null, "share": 0.4, "nitrogen": 0.3}, "what": "one periodic stack of amorphous Ho₁O₀.₉₁N₀.₃₉ and Si(001), with two interfaces", "formula": "Ho49N23O55Si88", "method": "A stack is periodic, with two abrupt interfaces on Si(001), and has no native oxide, interlayer, hydrogen or fixed charge. The insulator has just enough extra anions to take the electrons of the faces' cut bonds. The insulator was melted and quenched between the faces by the learned potential PET-MAD, with every mass set to 25 u, under restraints that keep the channel whole, its back bonds free of anions, the anions apart and the film unpolarised. Then r²SCAN relaxed it for up to about eight steps at one k-point, with the channel's inner planes held, and lined up the two sides by the potentials at their atoms. The insulator's edges are medians over 6 cells of the glass alone, which PET-MAD quenched and r²SCAN relaxed. They are from PBE0 with 1/ε∞ of exact exchange, in one snapshot of PET-MAD's zero-point and 300 K vibrations. The channel's edges are HSE06's at r²SCAN's lattice, with the valence edge raised as spin–orbit coupling raises r²SCAN's. The code is our DFT code, but for the channel's lattice and spin–orbit shift and the glass's ε∞, which are VASP's.", "check_against_measurements": {"summary": "This method failed its check, against internal photoemission from one group on 12 channels and photoemission from seven groups on silicon. Between channels, a change in the insulator's conduction edge over the channel's valence edge was 0.68 eV off (root mean square), where 0.5 was allowed and predicting no change gives 0.70. A change of insulator was 0.69 eV off for electrons, against 0.64, and 0.87 for holes, against 0.92. Without silica, both were about twice as far off as predicting no change. Against internal photoemission, the conduction edges of insulators other than silica lay 0.5 eV too low on silicon, on average, and 0.5 eV too high on germanium. Barriers for holes were 0.7 eV too high on average, and Al₂O₃'s and HfO₂'s on silicon 0.9 to 2.3 eV too high. Nine of the alloy channels weren't compared, SiGe among them. The channel's gap, which the barrier for electrons subtracts, is unchecked, as are the density, the permittivity and the bonds.", "properties": {}}, "known_limit": "Where our DFT code holds a lanthanide's 4f shell in the core, it uses pslibrary's PAW files with an added f projector. That projector was set by agreement with VASP, so a repeat in VASP isn't wholly independent.", "caveats": ["The potential feels no long-range field, and it sets where the ions near the interface end up, and so the interface's dipole. Melting eight pairs again in r²SCAN moved their mean barriers by up to 0.7 eV, and the standard errors leave that out.", "A stack has a gap if r²SCAN gives it over 0.3 eV at its one k-point. The others are averaged in, and the mean is unsound if they are the majority.", "The learned potential treated Ho as Y. DFT has Ho with its 4f shell in the core, so the edges leave out any 4f levels.", "By our own rule, a cell is partly crystallised if its cations' strongest Bragg peak is over half a perfect crystal's. Glassy ones have 0.15 to 0.4 of it, and some lie between.", "The hybrid's gaps of these glasses can miss those of real films by about 2 eV either way. Silica's is 9.9 eV against a measured 8.9 (Afanas'ev and Stesmans, 2000)."], "this_stack": {"electron_barrier_ev": 1.497, "hole_barrier_ev": 0.817, "r2scan_gap_at_one_k_point_ev": 0.085}, "mean_of_all_stacks": {"electron_barrier_ev": 0.949, "hole_barrier_ev": 1.363, "percent_with_a_gap": 80.0}, "partly_crystallised": false, "strongest_bragg_peak_of_the_cations": 0.358, "mean_atom_of_the_channel_faces": {"bonds_to_insulator_anions": 1.812, "bonds_to_insulator_cations": 0.0, "bonds_along_the_face": 0.25, "share_with_under_four_bonds": 0.062}, "largest_force_left_ev_angstrom": 1.937, "quench_ps": 13.8, "structure_from_learned_potential": {"lattice_angstrom": [[10.88, 0.0, 0.0], [0.0, 10.88, 0.0], [0.0, 0.0, 32.927]], "sites_fractional": [["Si", 0.0123, 0.014, 0.4106], ["Si", 0.2116, 0.2292, 0.4189], ["Si", 0.9542, 0.4676, 0.4159], ["Si", 0.2609, 0.763, 0.4094], ["Si", 0.4623, 0.97, 0.4159], ["Si", 0.8005, 0.2907, 0.4132], ["Si", 0.4982, 0.5112, 0.4157], ["Si", 0.7179, 0.7174, 0.4146], ["Si", 0.1145, 0.3752, 0.3747], ["Si", 0.3644, 0.1242, 0.3759], ["Si", 0.1211, 0.8736, 0.3695], ["Si", 0.3713, 0.6208, 0.3698], ["Si", 0.6239, 0.3717, 0.3768], ["Si", 0.874, 0.1295, 0.371], ["Si", 0.6169, 0.8726, 0.3748], ["Si", 0.8655, 0.6174, 0.3728], ["Si", 0.0004, 0.2504, 0.3299], ["Si", 0.2483, 0.0016, 0.3304], ["Si", 0.9936, 0.745, 0.3312], ["Si", 0.244, 0.4945, 0.3312], ["Si", 0.4974, 0.2469, 0.334], ["Si", 0.7457, 0.9978, 0.3324], ["Si", 0.4992, 0.7484, 0.3304], ["Si", 0.7425, 0.4943, 0.331], ["Si", 0.125, 0.125, 0.2891], ["Si", 0.375, 0.375, 0.2891], ["Si", 0.125, 0.625, 0.2891], ["Si", 0.375, 0.875, 0.2891], ["Si", 0.625, 0.125, 0.2891], ["Si", 0.875, 0.375, 0.2891], ["Si", 0.625, 0.625, 0.2891], ["Si", 0.875, 0.875, 0.2891], ["Si", 0.0, 0.0, 0.2478], ["Si", 0.25, 0.25, 0.2478], ["Si", 0.0, 0.5, 0.2478], ["Si", 0.25, 0.75, 0.2478], ["Si", 0.5, 0.0, 0.2478], ["Si", 0.75, 0.25, 0.2478], ["Si", 0.5, 0.5, 0.2478], ["Si", 0.75, 0.75, 0.2478], ["Si", 0.125, 0.375, 0.2065], ["Si", 0.375, 0.125, 0.2065], ["Si", 0.125, 0.875, 0.2065], ["Si", 0.375, 0.625, 0.2065], ["Si", 0.625, 0.375, 0.2065], ["Si", 0.875, 0.125, 0.2065], ["Si", 0.625, 0.875, 0.2065], ["Si", 0.875, 0.625, 0.2065], ["Si", 0.0, 0.25, 0.1652], ["Si", 0.25, 0.0, 0.1652], ["Si", 0.0, 0.75, 0.1652], ["Si", 0.25, 0.5, 0.1652], ["Si", 0.5, 0.25, 0.1652], ["Si", 0.75, 0.0, 0.1652], ["Si", 0.5, 0.75, 0.1652], ["Si", 0.75, 0.5, 0.1652], ["Si", 0.125, 0.125, 0.1239], ["Si", 0.375, 0.375, 0.1239], ["Si", 0.125, 0.625, 0.1239], ["Si", 0.375, 0.875, 0.1239], ["Si", 0.625, 0.125, 0.1239], ["Si", 0.875, 0.375, 0.1239], ["Si", 0.625, 0.625, 0.1239], ["Si", 0.875, 0.875, 0.1239], ["Si", 0.9973, 0.0062, 0.0817], ["Si", 0.2445, 0.2514, 0.0829], ["Si", 0.999, 0.4993, 0.0815], ["Si", 0.2476, 0.753, 0.0799], ["Si", 0.4951, 0.0023, 0.0831], ["Si", 0.7542, 0.2507, 0.0792], ["Si", 0.503, 0.4978, 0.0834], ["Si", 0.7511, 0.753, 0.0838], ["Si", 0.1113, 0.3603, 0.04], ["Si", 0.3676, 0.1248, 0.0416], ["Si", 0.1154, 0.882, 0.0386], ["Si", 0.3863, 0.6254, 0.0419], ["Si", 0.6239, 0.3792, 0.0382], ["Si", 0.8935, 0.1393, 0.0365], ["Si", 0.627, 0.8811, 0.044], ["Si", 0.8781, 0.6356, 0.0411], ["Si", 0.0517, 0.2171, 0.9669], ["Si", 0.2379, 0.0083, 0.9961], ["Si", 0.9622, 0.7967, 0.993], ["Si", 0.2627, 0.4792, 0.0074], ["Si", 0.4682, 0.2707, 0.0003], ["Si", 0.7597, 0.9996, 0.0024], ["Si", 0.5573, 0.7161, 0.003], ["Si", 0.7177, 0.5478, 0.0034], ["O", 0.7462, 0.1498, 0.6884], ["O", 0.3807, 0.3674, 0.7777], ["O", 0.4793, 0.2055, 0.9557], ["O", 0.6894, 0.7216, 0.5596], ["N", 0.6785, 0.6469, 0.7536], ["O", 0.1437, 0.9513, 0.8464], ["Ho", 0.9824, 0.0873, 0.6398], ["Ho", 0.0013, 0.5959, 0.8328], ["O", 0.4354, 0.5024, 0.9023], ["Ho", 0.9976, 0.6636, 0.6554], ["Ho", 0.4045, 0.4912, 0.6612], ["O", 0.6884, 0.3422, 0.6135], ["Ho", 0.6251, 0.9889, 0.6672], ["O", 0.7694, 0.7473, 0.4605], ["O", 0.1205, 0.448, 0.7288], ["N", 0.9848, 0.5103, 0.4647], ["Ho", 0.8616, 0.0843, 0.5044], ["O", 0.7525, 0.1063, 0.8273], ["O", 0.1282, 0.7333, 0.5288], ["O", 0.9795, 0.8437, 0.62], ["Ho", 0.4601, 0.8367, 0.7431], ["N", 0.115, 0.3452, 0.9464], ["O", 0.211, 0.5711, 0.9717], ["Ho", 0.7638, 0.347, 0.674], ["N", 0.9242, 0.9088, 0.5336], ["O", 0.4885, 0.8366, 0.5246], ["N", 0.6467, 0.805, 0.6406], ["O", 0.4449, 0.0799, 0.7893], ["N", 0.4106, 0.0664, 0.8827], ["Ho", 0.3063, 0.0118, 0.6388], ["N", 0.0092, 0.749, 0.9461], ["Ho", 0.1136, 0.9579, 0.734], ["O", 0.9196, 0.9643, 0.8948], ["O", 0.2282, 0.287, 0.4643], ["O", 0.1933, 0.1618, 0.7693], ["Ho", 0.1986, 0.4985, 0.4784], ["Ho", 0.3549, 0.6612, 0.9356], ["Ho", 0.612, 0.6815, 0.5018], ["N", 0.8687, 0.7627, 0.8193], ["N", 0.4555, 0.5624, 0.596], ["O", 0.5235, 0.0425, 0.4532], ["Ho", 0.1263, 0.9086, 0.9152], ["O", 0.9502, 0.9553, 0.4508], ["Ho", 0.4833, 0.0426, 0.5157], ["Ho", 0.1114, 0.9001, 0.5687], ["O", 0.1136, 0.1159, 0.4264], ["O", 0.9941, 0.5243, 0.8933], ["N", 0.2851, 0.8231, 0.6026], ["Ho", 0.7021, 0.533, 0.5882], ["O", 0.795, 0.2467, 0.4607], ["Ho", 0.213, 0.1946, 0.5304], ["N", 0.031, 0.7448, 0.7156], ["Ho", 0.2481, 0.6141, 0.5797], ["O", 0.5911, 0.45, 0.6876], ["Ho", 0.8059, 0.8049, 0.9151], ["Ho", 0.6456, 0.651, 0.6863], ["O", 0.8892, 0.5, 0.5622], ["Ho", 0.5566, 0.0012, 0.8385], ["Ho", 0.2107, 0.6444, 0.7388], ["Ho", 0.802, 0.8642, 0.5888], ["Ho", 0.0172, 0.3312, 0.8835], ["O", 0.4969, 0.8095, 0.8164], ["Ho", 0.7555, 0.0947, 0.7517], ["N", 0.8332, 0.8775, 0.9821], ["Ho", 0.3635, 0.1725, 0.734], ["O", 0.4987, 0.0387, 0.6111], ["Ho", 0.3603, 0.4532, 0.8385], ["O", 0.1353, 0.1014, 0.5901], ["Ho", 0.7631, 0.3271, 0.8191], ["Ho", 0.1398, 0.3557, 0.7857], ["Ho", 0.1401, 0.3346, 0.677], ["Ho", 0.967, 0.7741, 0.4865], ["Ho", 0.2828, 0.7863, 0.8275], ["N", 0.6469, 0.4847, 0.5218], ["O", 0.6551, 0.9442, 0.8963], ["O", 0.699, 0.3092, 0.7564], ["Ho", 0.4531, 0.4325, 0.5309], ["O", 0.7548, 0.3124, 0.8863], ["O", 0.4285, 0.0028, 0.6964], ["N", 0.3642, 0.8582, 0.4322], ["N", 0.9241, 0.9849, 0.7605], ["Ho", 0.6637, 0.6819, 0.8211], ["O", 0.7775, 0.047, 0.6148], ["Ho", 0.4941, 0.781, 0.5942], ["N", 0.9595, 0.3925, 0.8186], ["O", 0.6775, 0.0867, 0.531], ["Ho", 0.6393, 0.1674, 0.5887], ["N", 0.4176, 0.6416, 0.7103], ["O", 0.6832, 0.0715, 0.9668], ["O", 0.6031, 0.6203, 0.4294], ["O", 0.6017, 0.4757, 0.8279], ["O", 0.4148, 0.2273, 0.5394], ["O", 0.193, 0.4123, 0.5411], ["O", 0.7742, 0.5139, 0.9582], ["O", 0.937, 0.1933, 0.9358], ["Ho", 0.2988, 0.2563, 0.9238], ["Ho", 0.5571, 0.4615, 0.7548], ["Ho", 0.9372, 0.9564, 0.8275], ["O", 0.4208, 0.4651, 0.4544], ["Ho", 0.0241, 0.3831, 0.585], ["N", 0.2109, 0.5869, 0.812], ["O", 0.3382, 0.3085, 0.6828], ["O", 0.9582, 0.2482, 0.5325], ["O", 0.8152, 0.5614, 0.6552], ["N", 0.225, 0.298, 0.8586], ["Ho", 0.4982, 0.9913, 0.9392], ["Ho", 0.8493, 0.7891, 0.7491], ["Ho", 0.2772, 0.1087, 0.8308], ["O", 0.9616, 0.2876, 0.6432], ["O", 0.3102, 0.9164, 0.9641], ["O", 0.3611, 0.3768, 0.9866], ["N", 0.145, 0.5077, 0.6315], ["O", 0.2647, 0.9997, 0.5185], ["N", 0.1583, 0.1, 0.9619], ["N", 0.264, 0.8374, 0.7627], ["Ho", 0.3026, 0.8025, 0.4983], ["O", 0.1864, 0.6984, 0.4477], ["N", 0.1456, 0.0854, 0.6798], ["Ho", 0.0091, 0.5408, 0.9564], ["O", 0.524, 0.7628, 0.9562], ["Ho", 0.6456, 0.4779, 0.9029], ["Ho", 0.8417, 0.4086, 0.504], ["Ho", 0.7765, 0.1156, 0.9069], ["O", 0.6656, 0.9227, 0.7326], ["O", 0.7078, 0.6517, 0.8862], ["O", 0.2555, 0.7645, 0.8944], ["O", 0.3477, 0.6062, 0.5152]]}, "structure_after_r2scan": {"lattice_angstrom": [[10.88, 0.0, 0.0], [0.0, 10.88, 0.0], [0.0, 0.0, 32.927]], "sites_fractional": [["Si", 0.0168, 0.0115, 0.4117], ["Si", 0.2136, 0.2288, 0.4196], ["Si", 0.9575, 0.4647, 0.4185], ["Si", 0.2647, 0.7603, 0.4112], ["Si", 0.4672, 0.969, 0.42], ["Si", 0.8061, 0.2878, 0.4152], ["Si", 0.5025, 0.5109, 0.417], ["Si", 0.7228, 0.7146, 0.4166], ["Si", 0.117, 0.376, 0.3745], ["Si", 0.3691, 0.1239, 0.3768], ["Si", 0.1245, 0.8717, 0.3704], ["Si", 0.375, 0.6194, 0.3706], ["Si", 0.6284, 0.3699, 0.3784], ["Si", 0.8763, 0.1274, 0.372], ["Si", 0.6214, 0.8721, 0.3759], ["Si", 0.8702, 0.6158, 0.3733], ["Si", 0.001, 0.2496, 0.3305], ["Si", 0.2505, 0.0016, 0.3316], ["Si", 0.9951, 0.7458, 0.3317], ["Si", 0.2463, 0.4957, 0.3315], ["Si", 0.4996, 0.2481, 0.3346], ["Si", 0.7472, 0.9981, 0.3328], ["Si", 0.5007, 0.7495, 0.3315], ["Si", 0.7437, 0.4946, 0.3319], ["Si", 0.125, 0.125, 0.2891], ["Si", 0.375, 0.375, 0.2891], ["Si", 0.125, 0.625, 0.2891], ["Si", 0.375, 0.875, 0.2891], ["Si", 0.625, 0.125, 0.2891], ["Si", 0.875, 0.375, 0.2891], ["Si", 0.625, 0.625, 0.2891], ["Si", 0.875, 0.875, 0.2891], ["Si", 0.0, 0.0, 0.2478], ["Si", 0.25, 0.25, 0.2478], ["Si", 0.0, 0.5, 0.2478], ["Si", 0.25, 0.75, 0.2478], ["Si", 0.5, 0.0, 0.2478], ["Si", 0.75, 0.25, 0.2478], ["Si", 0.5, 0.5, 0.2478], ["Si", 0.75, 0.75, 0.2478], ["Si", 0.125, 0.375, 0.2065], ["Si", 0.375, 0.125, 0.2065], ["Si", 0.125, 0.875, 0.2065], ["Si", 0.375, 0.625, 0.2065], ["Si", 0.625, 0.375, 0.2065], ["Si", 0.875, 0.125, 0.2065], ["Si", 0.625, 0.875, 0.2065], ["Si", 0.875, 0.625, 0.2065], ["Si", 0.0, 0.25, 0.1652], ["Si", 0.25, 0.0, 0.1652], ["Si", 0.0, 0.75, 0.1652], ["Si", 0.25, 0.5, 0.1652], ["Si", 0.5, 0.25, 0.1652], ["Si", 0.75, 0.0, 0.1652], ["Si", 0.5, 0.75, 0.1652], ["Si", 0.75, 0.5, 0.1652], ["Si", 0.125, 0.125, 0.1239], ["Si", 0.375, 0.375, 0.1239], ["Si", 0.125, 0.625, 0.1239], ["Si", 0.375, 0.875, 0.1239], ["Si", 0.625, 0.125, 0.1239], ["Si", 0.875, 0.375, 0.1239], ["Si", 0.625, 0.625, 0.1239], ["Si", 0.875, 0.875, 0.1239], ["Si", 0.0005, 0.0044, 0.081], ["Si", 0.2441, 0.2489, 0.0812], ["Si", 0.9969, 0.4998, 0.0799], ["Si", 0.2514, 0.7496, 0.0797], ["Si", 0.4951, 0.002, 0.0832], ["Si", 0.7575, 0.2511, 0.078], ["Si", 0.5046, 0.4972, 0.0822], ["Si", 0.7513, 0.7545, 0.0835], ["Si", 0.1286, 0.3788, 0.036], ["Si", 0.3682, 0.1225, 0.0409], ["Si", 0.1214, 0.8783, 0.0389], ["Si", 0.395, 0.6313, 0.0396], ["Si", 0.6286, 0.3801, 0.0365], ["Si", 0.8988, 0.1377, 0.0341], ["Si", 0.6295, 0.8867, 0.0435], ["Si", 0.8797, 0.6382, 0.0402], ["Si", 0.0353, 0.1928, 0.9707], ["Si", 0.2433, 0.0002, 0.9952], ["Si", 0.9682, 0.7975, 0.9937], ["Si", 0.2798, 0.4868, 0.0023], ["Si", 0.4721, 0.2673, 0.0003], ["Si", 0.7623, 0.0008, 0.001], ["Si", 0.5678, 0.7213, 0.0017], ["Si", 0.7217, 0.5499, 0.0014], ["O", 0.7318, 0.1493, 0.6877], ["O", 0.3804, 0.4013, 0.7885], ["O", 0.4813, 0.1944, 0.9567], ["O", 0.7018, 0.7106, 0.5622], ["N", 0.6691, 0.6548, 0.7523], ["O", 0.1443, 0.9558, 0.8437], ["Ho", 0.011, 0.0832, 0.6386], ["Ho", 0.0022, 0.5987, 0.8332], ["O", 0.4538, 0.5353, 0.8994], ["Ho", 0.0057, 0.6452, 0.657], ["Ho", 0.4122, 0.4811, 0.6637], ["O", 0.6998, 0.3343, 0.6164], ["Ho", 0.6311, 0.9788, 0.6693], ["O", 0.7785, 0.7422, 0.462], ["O", 0.1225, 0.4544, 0.7291], ["N", 0.9901, 0.5058, 0.4672], ["Ho", 0.8708, 0.0761, 0.5063], ["O", 0.7559, 0.1075, 0.8264], ["O", 0.1408, 0.7255, 0.5291], ["O", 0.9975, 0.8105, 0.6183], ["Ho", 0.4697, 0.8224, 0.7416], ["N", 0.0933, 0.3398, 0.9711], ["O", 0.223, 0.5659, 0.9647], ["Ho", 0.7634, 0.3441, 0.6777], ["N", 0.9354, 0.9007, 0.5354], ["O", 0.5024, 0.8276, 0.526], ["N", 0.6593, 0.7965, 0.6429], ["O", 0.4343, 0.0839, 0.7887], ["N", 0.4075, 0.0705, 0.8826], ["Ho", 0.3244, 0.9972, 0.6348], ["N", 0.016, 0.7543, 0.9467], ["Ho", 0.1114, 0.9349, 0.7302], ["O", 0.9192, 0.9561, 0.8918], ["O", 0.2299, 0.2871, 0.4648], ["O", 0.1949, 0.1795, 0.7704], ["Ho", 0.205, 0.4966, 0.4816], ["Ho", 0.3638, 0.6817, 0.9348], ["Ho", 0.6268, 0.6751, 0.5045], ["N", 0.8739, 0.7632, 0.8134], ["N", 0.4693, 0.5564, 0.5993], ["O", 0.527, 0.0364, 0.4582], ["Ho", 0.1226, 0.9087, 0.9125], ["O", 0.9587, 0.9501, 0.4522], ["Ho", 0.4965, 0.0375, 0.522], ["Ho", 0.1224, 0.8856, 0.5693], ["O", 0.1167, 0.1153, 0.427], ["O", 0.0139, 0.5259, 0.8944], ["N", 0.3029, 0.8136, 0.601], ["Ho", 0.7106, 0.5186, 0.5888], ["O", 0.8054, 0.239, 0.4623], ["Ho", 0.2226, 0.1849, 0.5294], ["N", 0.0351, 0.7421, 0.7151], ["Ho", 0.2652, 0.6082, 0.5822], ["O", 0.5931, 0.4426, 0.6908], ["Ho", 0.8002, 0.8138, 0.9172], ["Ho", 0.6523, 0.6378, 0.6854], ["O", 0.8973, 0.4855, 0.5645], ["Ho", 0.5525, 0.0067, 0.8355], ["Ho", 0.2148, 0.644, 0.7399], ["Ho", 0.8206, 0.8482, 0.5918], ["Ho", 0.0214, 0.3358, 0.8833], ["O", 0.4996, 0.8156, 0.8155], ["Ho", 0.7583, 0.0971, 0.751], ["N", 0.8381, 0.8766, 0.9843], ["Ho", 0.3432, 0.1378, 0.7272], ["O", 0.5192, 0.0325, 0.609], ["Ho", 0.3397, 0.4722, 0.8465], ["O", 0.154, 0.0869, 0.5907], ["Ho", 0.7766, 0.3292, 0.8182], ["Ho", 0.1536, 0.3679, 0.7852], ["Ho", 0.1477, 0.339, 0.6785], ["Ho", 0.9785, 0.7706, 0.4875], ["Ho", 0.2844, 0.7979, 0.8255], ["N", 0.6569, 0.4764, 0.5228], ["O", 0.6558, 0.9479, 0.8926], ["O", 0.7088, 0.3127, 0.7562], ["Ho", 0.4631, 0.424, 0.53], ["O", 0.7642, 0.3152, 0.8849], ["O", 0.438, 0.9819, 0.6927], ["N", 0.369, 0.8556, 0.4328], ["N", 0.9262, 0.9849, 0.7576], ["Ho", 0.6718, 0.6905, 0.8198], ["O", 0.8113, 0.0303, 0.6189], ["Ho", 0.5127, 0.7683, 0.5949], ["N", 0.9714, 0.3945, 0.8207], ["O", 0.6917, 0.0847, 0.5346], ["Ho", 0.677, 0.152, 0.5948], ["N", 0.4177, 0.6331, 0.7108], ["O", 0.6953, 0.0673, 0.9622], ["O", 0.6061, 0.6209, 0.4308], ["O", 0.6386, 0.484, 0.8268], ["O", 0.4149, 0.2223, 0.5366], ["O", 0.1981, 0.403, 0.5421], ["O", 0.7808, 0.5211, 0.9562], ["O", 0.9518, 0.1868, 0.929], ["Ho", 0.2994, 0.2283, 0.9261], ["Ho", 0.5588, 0.4605, 0.7588], ["Ho", 0.941, 0.953, 0.824], ["O", 0.4257, 0.4635, 0.4557], ["Ho", 0.0384, 0.3748, 0.5856], ["N", 0.2022, 0.6007, 0.8133], ["O", 0.3416, 0.3037, 0.6885], ["O", 0.9639, 0.237, 0.5349], ["O", 0.8227, 0.5483, 0.6586], ["N", 0.224, 0.3012, 0.8663], ["Ho", 0.5069, 0.9922, 0.937], ["Ho", 0.8471, 0.7927, 0.746], ["Ho", 0.2753, 0.1184, 0.8295], ["O", 0.9813, 0.2763, 0.644], ["O", 0.3242, 0.913, 0.9642], ["O", 0.3682, 0.3734, 0.9838], ["N", 0.1572, 0.4982, 0.633], ["O", 0.2787, 0.9901, 0.5197], ["N", 0.1552, 0.0877, 0.9618], ["N", 0.2711, 0.8378, 0.76], ["Ho", 0.3166, 0.7957, 0.5007], ["O", 0.1939, 0.6945, 0.4497], ["N", 0.1728, 0.0707, 0.681], ["Ho", 0.0109, 0.5505, 0.9563], ["O", 0.5413, 0.7708, 0.9546], ["Ho", 0.6581, 0.4881, 0.8983], ["Ho", 0.8512, 0.3979, 0.5065], ["Ho", 0.783, 0.116, 0.9011], ["O", 0.6665, 0.9285, 0.7351], ["O", 0.7304, 0.6591, 0.8838], ["O", 0.2588, 0.7733, 0.8926], ["O", 0.3566, 0.5971, 0.5182]]}, "definitions": "The barrier for holes is the channel's valence edge less the insulator's, and that for electrons is the insulator's conduction edge less the channel's. By our own rule, the glass's valence edge passes over one filled level for every 20 anions, which in oxides usually puts it 0.2 to 0.7 eV under the highest, and with nitrogen can put it further. Its conduction edge passes over up to as many empty levels that are spread over fewer than ten atoms.", "run_times": ["r²SCAN and HSE06 on the channel's crystal in our DFT code (8 atoms): 26 s on 16 vCPUs (Intel Xeon).", "melt, quench and vibrations of the glass with PET-MAD, 6 runs (99 atoms): 2,277 to 2,701 s each on 4 vCPUs (AMD EPYC).", "r²SCAN relaxation of the glass in our DFT code, 6 runs (99 atoms): 150 to 256 s each on 16 vCPUs (AMD EPYC, Intel Xeon).", "levels of the glass in our DFT code, once with HSE06 and twice with dielectric-dependent PBE0, 6 runs (99 atoms): 302 to 2,046 s each on 16 vCPUs (AMD EPYC, Intel Xeon).", "melt and quench of the insulator on the channel with PET-MAD, 10 runs (215 atoms): 451 to 3,011 s each on 16 vCPUs (AMD EPYC, Intel Xeon).", "r²SCAN relaxation of the stack in our DFT code, 10 runs (215 atoms): 160 to 277 s each on 16 vCPUs (AMD EPYC, Intel Xeon)."]}